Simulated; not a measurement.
{"formula": "Zr3CoAl3Sn2", "space_group": "P-62m", "property": "plasma frequency and Fermi velocity", "method": {"name": "r²SCAN", "program": "The DFT code and BoltzTraP2 26.3.1", "known_error": "In our tests on 28 metals, its plasma frequencies missed the measured ones by 13% in the median and were mostly too high, most of all in the magnets Fe and FeSn, at 1.7 and 2.6 times the measured."}, "notes": ["BoltzTraP2 interpolated the bands from 126 irreducible k-points. The sums over the Fermi surface are at 300 K, without spin–orbit coupling. The plasma frequency is Drude's, unscreened. All electrons are taken to have one mean free path λ, which isn't calculated. Correlations that make electrons heavier are left out.", "These are the figures of the magnetic order that is given, and can change much with that order.", "The remaining notes are on the crystal's structure and ground state.", "r²SCAN puts the magnetic metals Cr, Fe and Co too low in energy beside many of their compounds, so one that has been made can seem unstable, most of all where that element is among its competing phases.", "r²SCAN can give a metal moments that are too large, or that the real one lacks, and can choose the wrong order."], "values": {"plasma_frequency_eV": 2.63, "rms_fermi_velocity_1e5_m_per_s": 3.76, "resistivity_times_mean_free_path_1e-16_ohm_m2": 28.3, "lowest_plasma_frequency_eV": 2.53, "highest_plasma_frequency_eV": 2.69, "resistivity_times_mean_free_path_along_best_axis_1e-16_ohm_m2": 27.6, "resistivity_times_mean_free_path_along_worst_axis_1e-16_ohm_m2": 29.8, "spin_polarisation_of_current_percent": -23}, "structure": {"cell": {"a": 7.021, "c": 3.997}, "sites": [["Zr", "3f", 0.3693, 0, 0], ["Co", "1a", 0, 0, 0], ["Al", "3g", 0.7763, 0, 0.5], ["Sn", "2d", "1/3", "2/3", 0.5]], "relaxed_in": "r²SCAN", "starting_structure": "a calculated one from the Alexandria database"}, "ground_state": {"method": "r²SCAN", "program": "dft", "energy_above_hull_meV_per_atom": 78, "magnetic_order": "ferromagnetic"}, "notes_on_the_results": {"notes": ["The plasma frequency is 2.69 eV in the ab plane and 2.53 along c, with a root mean square of 2.63.", "The resistivity times λ is 27.6 × 10⁻¹⁶ Ω m² in the ab plane and 29.8 along c, with a harmonic mean of 28.3.", "The mean plasma frequency is 1.64 eV for the majority spin and 2.06 eV for the minority spin, which add in squares. In these sums the two spins have 0.16 and 0.20 states per eV and atom, with root-mean-square velocities of 3.54 and 3.93 × 10⁵ m/s. With one relaxation time, the current's spin polarisation is 23%, in favour of the minority spin."]}, "run_times": {"this_property": ["r²SCAN single point with band energies, 3 runs (9 atoms, 624 k-points, spin-polarised): from 20 s (bands at 56 k-points) to 40 s (bands at 126 k-points) on 16 vCPUs (Intel Xeon), summing to 92 s.", "BoltzTraP2, band interpolation and Boltzmann transport, 2 runs (9 atoms): 4 s (8 bands, 56 irreducible k-points) and 4 s (9 bands, 126 irreducible k-points) on 4 vCPUs (AMD EPYC).", "Together these used 25 vCPU-minutes."]}}